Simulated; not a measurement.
{"series": "Crystals of Sn with 4 ligands bound by 2 O", "what_changes": "the ligands, or the crystal's form", "about": "These values are gathered from the members' own records, and the series may have further members that aren't given here. A pair of members is compared in the methods that have both. The methods disagree on it if two put it in opposite orders, each by more than any stated margin, and it's otherwise too close to tell if one is within that margin. Signs are counted likewise. A percentage is null where the mean size is within the margin. Agreement between methods doesn't show that they're right.", "quantities": [{"quantity": "the static energy of sublimation, in kJ/mol", "methods_and_checks": ["Plane-wave PAW DFT in VASP 6.6.1, at 520 eV, without spin–orbit coupling. rev-vdW-DF2 relaxed the crystal, with its cell and in its starting symmetry unless a mode at Γ proved clearly unstable, and the free molecule. r²SCAN-D4, r²SCAN+rVV10 and, in all but the dearest crystals, PBE0-D4 are single points on those structures. The compound is taken to stay this crystal and to evaporate whole: melting, other crystal forms, the loss of a ligand and decomposition weren't calculated, so a value doesn't show that it can be sublimed. In a check against measurements, rev-vdW-DF2 met our marks for enthalpies and temperatures, but missed our mark for changes between like compounds. They're mostly halides, carbonyls, cyclopentadienyls and β-diketonates, with no amide or alkoxide. Some vibrations, single points and gases' shapes were redone after its first scores. On 69 measured crystals the enthalpy's mean error was 13% in rev-vdW-DF2, 13% in r²SCAN-D4, 19% in r²SCAN+rVV10 and 11% in PBE0-D4, with biases of +8%, +3%, +17% and +3%. Part of that is the measurements', as two of one compound differ by 13% on average, in the 39 that have several. In rev-vdW-DF2 the change between 92 like pairs was off by 14 kJ/mol (81% of its mean size), with the right sign in 40 of the 53 changes of 10 kJ/mol or more. On 29, the kelvins at which a measured pressure is reached were off by 8%, 12%, 8% and 12%, in that order of methods, and the pressures by a mean 1.0, 1.6, 1.0 and 1.7 powers of ten. For the 16 metal-organics, hypothetical packings included, log10 of the calculated pressure over the measured one averaged +1.2, +1.9, +0.1 and +2.4, and 9 M(acac)3's entropies of sublimation were 12 to 20% too high, which r²SCAN+rVV10's high enthalpies offset. Hypothetical packings were off by 24% in 25 enthalpies and 15% in 6 temperatures, in rev-vdW-DF2. The worst temperature, ZrBr4's, was off by -44%."], "members": [{"member": "Sn(NO3)4 (NO3 is O=[N+]([O-])[O-]) in P2_1/c, COD 1528510", "rev-vdW-DF2": 82.2, "r²SCAN-D4": 84.3, "r²SCAN+rVV10": 100.1, "PBE0-D4": 78.1}, {"member": "Sn(C5H10NO2)4 (C5H10NO2 is CCN(CC)C(=O)[O-]) in C2/c, COD 4318570", "rev-vdW-DF2": 212.0, "r²SCAN-D4": 191.1, "r²SCAN+rVV10": 218.7, "PBE0-D4": 180.6}], "agreement": {"margin": 2.0, "all methods": {"on_each_member's_sign": {"agree": 2, "disagree": 0}, "on_each_pair's_order": {"agree": 1, "disagree": 0}}, "r²SCAN-D4 against rev-vdW-DF2": {"on_each_member's_sign": {"agree": 2, "disagree": 0}, "on_each_pair's_order": {"agree": 1, "disagree": 0}, "mean_difference": -9.4, "mean_absolute_difference_as_percent_of_the_mean_size": 7.8, "mean_absolute_difference_in_changes_between_members_as_percent_of_their_mean_size": 17.7}, "r²SCAN+rVV10 against rev-vdW-DF2": {"on_each_member's_sign": {"agree": 2, "disagree": 0}, "on_each_pair's_order": {"agree": 1, "disagree": 0}, "mean_difference": 12.3, "mean_absolute_difference_as_percent_of_the_mean_size": 8.4, "mean_absolute_difference_in_changes_between_members_as_percent_of_their_mean_size": 8.6}, "PBE0-D4 against rev-vdW-DF2": {"on_each_member's_sign": {"agree": 2, "disagree": 0}, "on_each_pair's_order": {"agree": 1, "disagree": 0}, "mean_difference": -17.8, "mean_absolute_difference_as_percent_of_the_mean_size": 12.1, "mean_absolute_difference_in_changes_between_members_as_percent_of_their_mean_size": 21.0}}}]}